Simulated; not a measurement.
{"formula": "InNp2Cl8", "space_group": "C2/m", "property": "relaxed structure and formation energy", "method": {"name": "r²SCAN+rVV10", "program": "dft", "known_error": "On compounds of Pa to Cm in our tests, with or without rVV10, it missed over 50 measured formation enthalpies by 0.07 to 0.08 eV per atom and 147 volumes by 2.2% on average."}, "notes": ["A learned potential took the relaxation's first steps, and DFT finished it. No distortion of lower symmetry was looked for, except any that an order of spins or orbitals brings, so the crystal may be unstable against one.", "The values with spin–orbit coupling rest on a further run, with no atom moved and the spins started along c. All the others leave it out. With Pa to Cm we haven't tested the coupling's effect on the formation energy against measurement, and it can differ much between functionals and between programs.", "The hull is built from a list of measured and predicted phases of these elements, in the same method. Most of those were relaxed by a learned potential and then loosely by DFT, which in a few left the potential's cell as it was.", "In our tests the cohesive energies of Th to Cm missed by up to 1 eV per atom.", "The states at the Fermi level are averaged over about 0.1 eV.", "A label such as Cl1 counts that element's sites, in the structure's order.", "The formation energy is relative to fcc In, α-Np and Cl₂ molecules.", "Our list of phases has no other structure of this formula, so none was compared.", "A partly filled 5f shell has several states in r²SCAN, and a calculation can end in one that is up to 0.1 eV per atom above the lowest, with another gap and another ranking of the magnetic orders.", "The moments on neptunium are the spins alone, without the orbital moment, which opposes the spin and is usually as large or larger. The real moments on neptunium, and their order, may be quite different, or they may vanish.", "Neptunium has no stable isotope, so this crystal is radioactive.", "r²SCAN+rVV10 can give a metal moments that are too large, or that the real one lacks, and can choose the wrong order."], "values": {"formation_energy_eV_per_atom": -2.107, "energy_above_hull_meV_per_atom": 94, "cohesive_energy_eV_per_atom": 4.2, "band_gap_eV": 0.0, "states_at_fermi_level_per_eV_per_atom": 0.59, "unenhanced_sommerfeld_coefficient_mJ_per_K2_per_mol_of_atoms": 1.38, "density_g_per_cm3": 5.23, "volume_Å3_per_atom": 25.17, "magnetic_order": "ferromagnetic", "kind_of_order_is_decided_in_this_method": true, "net_moment_μB_per_formula_unit": 7.0, "formation_energy_with_spin_orbit_eV_per_atom": -2.083, "band_gap_with_spin_orbit_eV": 0.0, "states_at_fermi_level_with_spin_orbit_per_eV_per_atom": 0.63, "dimensions_of_bonding": 3, "is_polar": false, "nearest_neighbours_Å": {"Np–Cl": 2.78, "In–Cl": 3.13}, "neighbours": {"In": "12 Cl at 3.13 to 3.61 Å [InCl₁₂ cuboctahedron]", "Np": "8 Cl (4 at 2.78, 2 at 2.81 and 2 at 2.82 Å) [NpCl₈ square antiprism]", "Cl1": "2 Np at 2.82 Å (145° apart) and 1 In at 3.13 Å", "Cl2": "2 Np at 2.78 Å (108° apart) and 1 In at 3.28 Å", "Cl3": "2 Np at 2.78 and 2.81 Å (110° apart) and 2 In at 3.48 and 3.61 Å"}, "lowest_mixture_of_other_formulas": [{"formula": "NpCl3", "space_group": "P6_3/m", "share_of_atoms": 0.727, "formation_energy_eV_per_atom": -2.533, "structure_is_from": "the Materials Project"}, {"formula": "InCl3", "space_group": "C2/m", "share_of_atoms": 0.151, "formation_energy_eV_per_atom": -1.461, "structure_is_by_analogy": true}, {"formula": "In7Cl9", "space_group": "Pa-3", "share_of_atoms": 0.121, "formation_energy_eV_per_atom": -1.137, "structure_is_from": "the Materials Project"}], "energy_above_that_mixture_meV_per_atom": 94}, "structure": {"cell": {"a": 8.46, "b": 12.484, "c": 5.366, "beta": 102.3}, "sites": [["In", "2a", 0, 0, 0], ["Np", "4h", 0, 0.3194, 0.5], ["Cl", "4g", 0, 0.251, 0], ["Cl", "4i", 0.3935, 0, 0.2079], ["Cl", "8j", 0.1936, 0.1344, 0.5812]], "relaxed_in": "r²SCAN+rVV10", "before_relaxation": {"source": "a calculated one from the Alexandria database", "space_group": "C2/m", "cell": {"a": 8.539, "b": 12.682, "c": 5.453, "beta": 100.32}, "sites": [["In", "2a", 0, 0, 0], ["Np", "4h", 0, 0.3204, 0.5], ["Cl", "4g", 0, 0.2606, 0], ["Cl", "4i", 0.4005, 0, 0.2227], ["Cl", "8j", 0.1914, 0.1376, 0.576]]}}, "notes_on_the_results": {"notes": ["Through its 12 Cl, In shares faces with 2 In and 4 Np, edges with 4 Np, and corners with 4 Np. Through its 8 Cl, Np shares faces with 2 In, edges with 2 In and 3 Np, and corners with 2 In and 2 Np.", "Its Fermi level lies about 0.2 eV below a gap of about 0.8 eV, with 1 hole between them for every 11 atoms. r²SCAN puts the filled 5f levels of neptunium too high and the empty ones too low, which can close a gap, and then makes its magnetic order unreliable. Such salts are usually insulators, so the real crystal may well have a gap."]}, "run_times": {"relaxation_and_ground_state": ["The learned potential PET-OMat, first guess at the structure, which DFT may not use (11 atoms): 9 s on 4 vCPUs (AMD EPYC).", "r²SCAN+rVV10 single point (11 atoms, 36 k-points, spin-polarised): 2.0 min on 4 vCPUs (Intel Xeon).", "r²SCAN+rVV10 single point, 15 runs (spin-polarised, light settings): from 57 s (22 atoms, 48 k-points) to 20 min (44 atoms, 32 k-points) on 16 vCPUs, summing to 44 min.", "r²SCAN+rVV10 relaxation, 5 runs (spin-polarised): from 2.4 min (22 atoms, 192 k-points, 2 steps) to 16 min (44 atoms, 96 k-points, 2 steps) on 16 vCPUs, summing to 35 min.", "r²SCAN+rVV10 relaxation (44 atoms, 45 k-points, spin-polarised, 6 steps): 33 min on 32 vCPUs (Intel Xeon).", "r²SCAN+rVV10 relaxation, with its SCF unconverged (44 atoms, 45 k-points, spin-polarised): 8.1 min on 16 vCPUs (Intel Xeon).", "r²SCAN+rVV10 single point with band energies, 2 runs (11 atoms, 384 k-points, spin-polarised): 3.3 min (bands at 26 k-points) and 9.0 min (bands at 222 k-points) on 16 vCPUs.", "r²SCAN+rVV10 single point with density of states (11 atoms, 80 k-points, 640-point k-mesh for the density of states, spin-polarised): 2.4 min on 16 vCPUs (Intel Xeon).", "r²SCAN+rVV10+SOC single point with density of states (11 atoms, 80 k-points, 640-point k-mesh for the density of states): 12 min on 16 vCPUs (Intel Xeon).", "Together these used 48 vCPU-hours."]}}